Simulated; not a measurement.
{"material": "amorphous Sc₀.₈Hf₀.₂O₁.₆ on 4H-SiC", "family": "amorphous insulators on GaN and silicon carbide", "design": {"channel": "4H-SiC", "host": "Sc", "guest": "Hf", "share": 0.2, "nitrogen": 0}, "what": "one periodic stack of amorphous Sc₀.₈Hf₀.₂O₁.₆ and 4H-SiC(0001), with two interfaces", "formula": "Hf8Sc32C120H24O76Si120", "method": "Quenched from the melt with the learned potential PET-MAD, and partly relaxed in r²SCAN with the channel's inner planes held. The barriers use this stack's line-up, HSE06 edges for the channel, and dielectric-dependent PBE0 edges for the vibrating glass. The channel is two mirrored halves, whose backs are capped with hydrogen and face each other across a gap.", "check_against_measurements": {"summary": "Barriers for holes were compared with 18 photoemission values from three groups, mostly of simple oxides on GaN. A change of insulator within one group's values was 0.63 eV off, against 1.03 eV for predicting no change, but among the metal oxides alone it was hardly better than predicting no change. Barriers for electrons failed the same check (1.6 eV off, no better than no change), and oxynitrides, the interface's own dipole and the other properties are unchecked.", "properties": {"barrier for holes": {"bar": "missed, with an error in a change of 0.63 eV, where 0.5 was allowed and predicting no change gives 1.03", "least_change_taken_as_resolved": "0.65 eV"}}, "failed": {"barrier for electrons": "an error in a change of 1.63 eV, against a bar of 0.50 and 1.60 for predicting no change"}}, "known_limit": "Against 12 measured cases on GaN and SiC, ten of this method's conduction edges were within about 0.8 eV, as often high as low. MgO's was about 3 eV too low, and that of an oxide of Al and Ti 1.5 eV too high. So a change in the barrier for electrons between insulators was no better than predicting none.", "caveats": ["By our own rule, a cell is partly crystallised if its cations' strongest Bragg peak is over half a perfect crystal's. Glassy ones have 0.15 to 0.4 of it, and some lie between.", "The hybrid's gaps of these glasses can miss those of real films by about 2 eV either way. Silica's is 9.9 eV against a measured 8.9 (Afanas'ev and Stesmans, 2000), and MgO's barriers on GaN are 2.3 eV for holes and 0.1 for electrons, against a measured 1.2 and 2.8 (Supardan and colleagues, 2019)."], "quench_ps": 13.8, "partly_crystallised": false, "strongest_bragg_peak_of_the_cations": 0.392, "barriers_ev": {"electrons": 0.422, "holes": 2.413}, "r2scan_gap_at_one_k_point_ev": 2.676, "largest_force_left_ev_angstrom": 0.056, "structure_from_learned_potential": {"lattice_angstrom": [[9.228, 5.328, 0.0], [-9.228, 5.328, 0.0], [0.0, 0.0, 46.119]], "sites_fractional": [["Si", 0.9999, 0.5033, 0.5949], ["Si", 0.1675, 0.8374, 0.5943], ["Si", 0.0048, 0.0071, 0.5941], ["Si", 0.1695, 0.3382, 0.594], ["Si", 0.3332, 0.6698, 0.5949], ["Si", 0.3341, 0.1699, 0.5942], ["Si", 0.5008, 0.5042, 0.5938], ["Si", 0.668, 0.8345, 0.5945], ["Si", 0.5035, 0.0004, 0.5937], ["Si", 0.6651, 0.3363, 0.5948], ["Si", 0.8334, 0.6704, 0.5941], ["Si", 0.8369, 0.1706, 0.5947], ["C", 0.1663, 0.6689, 0.581], ["C", 0.3362, 0.0029, 0.5807], ["C", 0.1691, 0.1715, 0.5802], ["C", 0.3345, 0.5041, 0.5805], ["C", 0.501, 0.8337, 0.5805], ["C", 0.501, 0.3368, 0.5807], ["C", 0.6677, 0.669, 0.5803], ["C", 0.8352, 0.0036, 0.5811], ["C", 0.6698, 0.1709, 0.5812], ["C", 0.8327, 0.5023, 0.5812], ["C", 0.0004, 0.8372, 0.5808], ["C", 0.0014, 0.3367, 0.581], ["Si", 0.1665, 0.6669, 0.54], ["Si", 0.3337, 0.0003, 0.5398], ["Si", 0.1671, 0.1674, 0.5395], ["Si", 0.3335, 0.5008, 0.5397], ["Si", 0.4999, 0.833, 0.5397], ["Si", 0.5003, 0.3339, 0.5397], ["Si", 0.6668, 0.6671, 0.5396], ["Si", 0.8336, 0.0007, 0.5399], ["Si", 0.6673, 0.1676, 0.5399], ["Si", 0.8331, 0.5003, 0.5399], ["Si", 0.9999, 0.8339, 0.5398], ["Si", 0.0, 0.3338, 0.5398], ["C", 0.1667, 0.5, 0.5261], ["C", 0.3333, 0.8333, 0.5261], ["C", 0.1667, 1.0, 0.5261], ["C", 0.3333, 0.3333, 0.5261], ["C", 0.5, 0.6667, 0.5261], ["C", 0.5, 0.1667, 0.5261], ["C", 0.6667, 0.5, 0.5261], ["C", 0.8333, 0.8333, 0.5261], ["C", 0.6667, 1.0, 0.5261], ["C", 0.8333, 0.3333, 0.5261], ["C", 0.0, 0.6667, 0.5261], ["C", 0.0, 0.1667, 0.5261], ["Si", 0.1667, 0.5, 0.485], ["Si", 0.3333, 0.8333, 0.485], ["Si", 0.1667, 1.0, 0.485], ["Si", 0.3333, 0.3333, 0.485], ["Si", 0.5, 0.6667, 0.485], ["Si", 0.5, 0.1667, 0.485], ["Si", 0.6667, 0.5, 0.485], ["Si", 0.8333, 0.8333, 0.485], ["Si", 0.6667, 1.0, 0.485], ["Si", 0.8333, 0.3333, 0.485], ["Si", 0.0, 0.6667, 0.485], ["Si", 0.0, 0.1667, 0.485], ["C", 0.1667, 0.6667, 0.4713], ["C", 0.3333, 0.0, 0.4713], ["C", 0.1667, 0.1667, 0.4713], ["C", 0.3333, 0.5, 0.4713], ["C", 0.5, 0.8333, 0.4713], ["C", 0.5, 0.3333, 0.4713], ["C", 0.6667, 0.6667, 0.4713], ["C", 0.8333, 0.0, 0.4713], ["C", 0.6667, 0.1667, 0.4713], ["C", 0.8333, 0.5, 0.4713], ["C", 0.0, 0.8333, 0.4713], ["C", 0.0, 0.3333, 0.4713], ["Si", 0.1667, 0.6667, 0.4304], ["Si", 0.3333, 0.0, 0.4304], ["Si", 0.1667, 0.1667, 0.4304], ["Si", 0.3333, 0.5, 0.4304], ["Si", 0.5, 0.8333, 0.4304], ["Si", 0.5, 0.3333, 0.4304], ["Si", 0.6667, 0.6667, 0.4304], ["Si", 0.8333, 0.0, 0.4304], ["Si", 0.6667, 0.1667, 0.4304], ["Si", 0.8333, 0.5, 0.4304], ["Si", 0.0, 0.8333, 0.4304], ["Si", 0.0, 0.3333, 0.4304], ["C", 1.0, 0.5, 0.4169], ["C", 0.1667, 0.8333, 0.4169], ["C", 0.0, 0.0, 0.4169], ["C", 0.1667, 0.3333, 0.4169], ["C", 0.3333, 0.6667, 0.4169], ["C", 0.3333, 0.1667, 0.4169], ["C", 0.5, 0.5, 0.4169], ["C", 0.6667, 0.8333, 0.4169], ["C", 0.5, 1.0, 0.4169], ["C", 0.6667, 0.3333, 0.4169], ["C", 0.8333, 0.6667, 0.4169], ["C", 0.8333, 0.1667, 0.4169], ["Si", 1.0, 0.5, 0.3758], ["Si", 0.1667, 0.8333, 0.3758], ["Si", 0.0, 0.0, 0.3758], ["Si", 0.1667, 0.3333, 0.3758], ["Si", 0.3333, 0.6667, 0.3758], ["Si", 0.3333, 0.1667, 0.3758], ["Si", 0.5, 0.5, 0.3758], ["Si", 0.6667, 0.8333, 0.3758], ["Si", 0.5, 1.0, 0.3758], ["Si", 0.6667, 0.3333, 0.3758], ["Si", 0.8333, 0.6667, 0.3758], ["Si", 0.8333, 0.1667, 0.3758], ["C", 0.1667, 0.6667, 0.3621], ["C", 0.3333, 0.0, 0.3621], ["C", 0.1667, 0.1667, 0.3621], ["C", 0.3333, 0.5, 0.3621], ["C", 0.5, 0.8333, 0.3621], ["C", 0.5, 0.3333, 0.3621], ["C", 0.6667, 0.6667, 0.3621], ["C", 0.8333, 0.0, 0.3621], ["C", 0.6667, 0.1667, 0.3621], ["C", 0.8333, 0.5, 0.3621], ["C", 0.0, 0.8333, 0.3621], ["C", 0.0, 0.3333, 0.3621], ["H", 0.1667, 0.6667, 0.3389], ["H", 0.3333, 0.0, 0.3389], ["H", 0.1667, 0.1667, 0.3389], ["H", 0.3333, 0.5, 0.3389], ["H", 0.5, 0.8333, 0.3389], ["H", 0.5, 0.3333, 0.3389], ["H", 0.6667, 0.6667, 0.3389], ["H", 0.8333, 0.0, 0.3389], ["H", 0.6667, 0.1667, 0.3389], ["H", 0.8333, 0.5, 0.3389], ["H", 0.0, 0.8333, 0.3389], ["H", 0.0, 0.3333, 0.3389], ["Si", 0.9999, 0.5033, 0.9997], ["Si", 0.1628, 0.8324, 0.0003], ["Si", 0.9984, 0.0024, 0.0007], ["Si", 0.1654, 0.3362, 0.9994], ["Si", 0.3346, 0.6688, 0.9983], ["Si", 0.334, 0.1685, 0.0013], ["Si", 0.5007, 0.5035, 0.0009], ["Si", 0.6664, 0.8362, 0.9995], ["Si", 0.4977, 0.0012, 0.9981], ["Si", 0.6633, 0.3311, 0.9997], ["Si", 0.8318, 0.668, 0.9995], ["Si", 0.8327, 0.1685, 0.0001], ["C", 0.1673, 0.6678, 0.0129], ["C", 0.3309, 0.9999, 0.0134], ["C", 0.1668, 0.1699, 0.0136], ["C", 0.3322, 0.5016, 0.0133], ["C", 0.4984, 0.835, 0.0127], ["C", 0.4999, 0.3354, 0.0137], ["C", 0.6666, 0.6691, 0.0137], ["C", 0.8325, 0.0022, 0.0136], ["C", 0.665, 0.1661, 0.0134], ["C", 0.8317, 0.4996, 0.0131], ["C", 0.9983, 0.8349, 0.0139], ["C", 0.0, 0.3363, 0.0133], ["Si", 0.1671, 0.6668, 0.0543], ["Si", 0.333, 0.9997, 0.0544], ["Si", 0.1667, 0.1674, 0.0546], ["Si", 0.333, 0.5005, 0.0544], ["Si", 0.4995, 0.8336, 0.0539], ["Si", 0.5003, 0.3338, 0.0547], ["Si", 0.6667, 0.6672, 0.0545], ["Si", 0.8328, 0.0002, 0.0545], ["Si", 0.6663, 0.1663, 0.0543], ["Si", 0.833, 0.4997, 0.0542], ["Si", 0.9996, 0.8336, 0.0546], ["Si", 0.0001, 0.3341, 0.0544], ["C", 0.1667, 0.5, 0.0681], ["C", 0.3333, 0.8333, 0.0681], ["C", 0.1667, 1.0, 0.0681], ["C", 0.3333, 0.3333, 0.0681], ["C", 0.5, 0.6667, 0.0681], ["C", 0.5, 0.1667, 0.0681], ["C", 0.6667, 0.5, 0.0681], ["C", 0.8333, 0.8333, 0.0681], ["C", 0.6667, 1.0, 0.0681], ["C", 0.8333, 0.3333, 0.0681], ["C", 0.0, 0.6667, 0.0681], ["C", 0.0, 0.1667, 0.0681], ["Si", 0.1667, 0.5, 0.1092], ["Si", 0.3333, 0.8333, 0.1092], ["Si", 0.1667, 1.0, 0.1092], ["Si", 0.3333, 0.3333, 0.1092], ["Si", 0.5, 0.6667, 0.1092], ["Si", 0.5, 0.1667, 0.1092], ["Si", 0.6667, 0.5, 0.1092], ["Si", 0.8333, 0.8333, 0.1092], ["Si", 0.6667, 1.0, 0.1092], ["Si", 0.8333, 0.3333, 0.1092], ["Si", 0.0, 0.6667, 0.1092], ["Si", 0.0, 0.1667, 0.1092], ["C", 0.1667, 0.6667, 0.1229], ["C", 0.3333, 0.0, 0.1229], ["C", 0.1667, 0.1667, 0.1229], ["C", 0.3333, 0.5, 0.1229], ["C", 0.5, 0.8333, 0.1229], ["C", 0.5, 0.3333, 0.1229], ["C", 0.6667, 0.6667, 0.1229], ["C", 0.8333, 0.0, 0.1229], ["C", 0.6667, 0.1667, 0.1229], ["C", 0.8333, 0.5, 0.1229], ["C", 0.0, 0.8333, 0.1229], ["C", 0.0, 0.3333, 0.1229], ["Si", 0.1667, 0.6667, 0.1638], ["Si", 0.3333, 0.0, 0.1638], ["Si", 0.1667, 0.1667, 0.1638], ["Si", 0.3333, 0.5, 0.1638], ["Si", 0.5, 0.8333, 0.1638], ["Si", 0.5, 0.3333, 0.1638], ["Si", 0.6667, 0.6667, 0.1638], ["Si", 0.8333, 0.0, 0.1638], ["Si", 0.6667, 0.1667, 0.1638], ["Si", 0.8333, 0.5, 0.1638], ["Si", 0.0, 0.8333, 0.1638], ["Si", 0.0, 0.3333, 0.1638], ["C", 1.0, 0.5, 0.1773], ["C", 0.1667, 0.8333, 0.1773], ["C", 0.0, 0.0, 0.1773], ["C", 0.1667, 0.3333, 0.1773], ["C", 0.3333, 0.6667, 0.1773], ["C", 0.3333, 0.1667, 0.1773], ["C", 0.5, 0.5, 0.1773], ["C", 0.6667, 0.8333, 0.1773], ["C", 0.5, 1.0, 0.1773], ["C", 0.6667, 0.3333, 0.1773], ["C", 0.8333, 0.6667, 0.1773], ["C", 0.8333, 0.1667, 0.1773], ["Si", 1.0, 0.5, 0.2184], ["Si", 0.1667, 0.8333, 0.2184], ["Si", 0.0, 0.0, 0.2184], ["Si", 0.1667, 0.3333, 0.2184], ["Si", 0.3333, 0.6667, 0.2184], ["Si", 0.3333, 0.1667, 0.2184], ["Si", 0.5, 0.5, 0.2184], ["Si", 0.6667, 0.8333, 0.2184], ["Si", 0.5, 1.0, 0.2184], ["Si", 0.6667, 0.3333, 0.2184], ["Si", 0.8333, 0.6667, 0.2184], ["Si", 0.8333, 0.1667, 0.2184], ["C", 0.1667, 0.6667, 0.2321], ["C", 0.3333, 0.0, 0.2321], ["C", 0.1667, 0.1667, 0.2321], ["C", 0.3333, 0.5, 0.2321], ["C", 0.5, 0.8333, 0.2321], ["C", 0.5, 0.3333, 0.2321], ["C", 0.6667, 0.6667, 0.2321], ["C", 0.8333, 0.0, 0.2321], ["C", 0.6667, 0.1667, 0.2321], ["C", 0.8333, 0.5, 0.2321], ["C", 0.0, 0.8333, 0.2321], ["C", 0.0, 0.3333, 0.2321], ["H", 0.1667, 0.6667, 0.2553], ["H", 0.3333, 0.0, 0.2553], ["H", 0.1667, 0.1667, 0.2553], ["H", 0.3333, 0.5, 0.2553], ["H", 0.5, 0.8333, 0.2553], ["H", 0.5, 0.3333, 0.2553], ["H", 0.6667, 0.6667, 0.2553], ["H", 0.8333, 0.0, 0.2553], ["H", 0.6667, 0.1667, 0.2553], ["H", 0.8333, 0.5, 0.2553], ["H", 0.0, 0.8333, 0.2553], ["H", 0.0, 0.3333, 0.2553], ["Sc", 0.1706, 0.5252, 0.9333], ["Sc", 0.6708, 0.3306, 0.7594], ["O", 0.663, 0.8331, 0.9644], ["Sc", 0.7715, 0.8791, 0.717], ["O", 0.2533, 0.599, 0.6839], ["Sc", 0.8211, 0.3375, 0.9403], ["O", 0.9683, 0.3221, 0.6839], ["O", 0.5266, 0.497, 0.8594], ["Sc", 0.3337, 0.5016, 0.6565], ["Sc", 0.1375, 0.4842, 0.8221], ["O", 0.4854, 0.4927, 0.6853], ["O", 0.9431, 0.8416, 0.7304], ["O", 0.7689, 0.1383, 0.8132], ["O", 0.501, 0.511, 0.6294], ["O", 0.6922, 0.8352, 0.8528], ["O", 0.3695, 0.9379, 0.6808], ["Sc", 0.8335, 0.2109, 0.8829], ["O", 0.8441, 0.1751, 0.6315], ["O", 0.5182, 0.791, 0.8025], ["O", 0.2307, 0.2195, 0.8582], ["Hf", 0.8296, 0.838, 0.8849], ["O", 0.2029, 0.6167, 0.7846], ["O", 0.8311, 0.5015, 0.9135], ["O", 0.338, 0.5054, 0.9153], ["Sc", 0.5352, 0.6758, 0.9395], ["O", 0.0288, 0.8008, 0.7835], ["O", 0.1631, 0.3374, 0.9632], ["O", 0.8674, 0.0435, 0.8968], ["O", 0.1664, 0.1723, 0.9176], ["O", 0.3114, 0.026, 0.9108], ["Sc", 0.3332, 0.4168, 0.8752], ["O", 0.0541, 0.7626, 0.6803], ["Sc", 0.7181, 0.9264, 0.8145], ["Sc", 0.3435, 0.3394, 0.9393], ["Hf", 0.5399, 0.0513, 0.7078], ["O", 0.003, 0.51, 0.9632], ["O", 0.6533, 0.3162, 0.9642], ["O", 0.6727, 0.6834, 0.908], ["O", 0.9252, 0.0051, 0.7977], ["O", 0.7867, 0.4735, 0.6842], ["Hf", 0.8374, 0.3536, 0.6586], ["O", 0.8543, 0.6646, 0.866], ["O", 0.1627, 0.8399, 0.6294], ["O", 0.1131, 0.305, 0.7981], ["O", 0.9708, 0.575, 0.8208], ["Sc", 0.786, 0.3475, 0.822], ["O", 0.4964, 0.5056, 0.965], ["Hf", 0.3707, 0.3156, 0.7098], ["O", 0.8948, 0.0546, 0.7457], ["Sc", 0.2283, 0.755, 0.6615], ["O", 0.8382, 0.6681, 0.9647], ["O", 0.729, 0.7008, 0.8075], ["O", 0.6139, 0.9158, 0.6997], ["O", 0.826, 0.6727, 0.63], ["Sc", 0.9205, 0.7492, 0.8245], ["O", 0.5177, 0.0022, 0.6291], ["O", 0.2146, 0.1233, 0.7933], ["Sc", 0.0325, 0.191, 0.6601], ["Sc", 0.4594, 0.1268, 0.653], ["Sc", 0.9546, 0.5381, 0.8752], ["O", 0.3372, 0.1718, 0.9649], ["O", 0.8025, 0.5536, 0.7505], ["Sc", 0.1783, 0.0498, 0.8843], ["O", 0.8798, 0.9973, 0.6773], ["O", 0.3268, 0.6666, 0.6305], ["O", 0.6133, 0.1339, 0.7461], ["O", 0.051, 0.5889, 0.7299], ["O", 0.9851, 0.372, 0.8528], ["O", 0.9858, 0.4947, 0.6305], ["O", 0.2055, 0.1647, 0.7394], ["O", 0.6834, 0.186, 0.9118], ["O", 0.4889, 0.0099, 0.9634], ["Sc", 0.9481, 0.8455, 0.6566], ["O", 0.4575, 0.2045, 0.695], ["Sc", 0.0969, 0.1258, 0.8252], ["O", 0.7453, 0.3625, 0.8636], ["O", 0.6483, 0.3754, 0.7985], ["Sc", 0.9777, 0.1483, 0.9354], ["Hf", 0.0153, 0.6044, 0.7735], ["O", 0.8455, 0.1801, 0.9645], ["Sc", 0.6464, 0.586, 0.771], ["O", 0.0102, 0.8718, 0.9114], ["Hf", 0.296, 0.3202, 0.7729], ["Sc", 0.5002, 0.1467, 0.9327], ["Sc", 0.5261, 0.6358, 0.8312], ["Sc", 0.4129, 0.6656, 0.769], ["O", 0.6092, 0.7219, 0.7479], ["O", 0.3099, 0.5429, 0.8456], ["O", 0.3387, 0.1721, 0.6293], ["Sc", 0.6565, 0.4749, 0.8884], ["O", 0.0166, 0.0216, 0.6297], ["O", 0.2714, 0.4498, 0.7426], ["O", 0.0182, 0.9398, 0.8509], ["O", 0.6581, 0.3345, 0.6314], ["O", 0.4394, 0.5155, 0.7919], ["Sc", 0.902, 0.1901, 0.7783], ["Hf", 0.9088, 0.6526, 0.7106], ["Sc", 0.6903, 0.9832, 0.6574], ["O", 0.4896, 0.3726, 0.7492], ["O", 0.0064, 0.0159, 0.9652], ["Sc", 0.167, 0.9978, 0.9432], ["O", 0.6641, 0.1601, 0.6745], ["O", 0.1098, 0.6324, 0.9066], ["Sc", 0.9767, 0.6807, 0.9352], ["O", 0.1471, 0.8256, 0.9645], ["O", 0.8896, 0.3752, 0.7765], ["O", 0.3362, 0.6599, 0.9624], ["O", 0.1723, 0.3433, 0.6296], ["O", 0.7785, 0.7161, 0.6862], ["Hf", 0.0401, 0.988, 0.7616], ["O", 0.4826, 0.3332, 0.9112], ["Sc", 0.6577, 0.5401, 0.6603], ["O", 0.6722, 0.8376, 0.6297], ["O", 0.2075, 0.3121, 0.6857], ["O", 0.9811, 0.3271, 0.9145], ["Sc", 0.1332, 0.4565, 0.7114]]}, "structure_after_r2scan": {"lattice_angstrom": [[9.228, 5.328, 0.0], [-9.228, 5.328, 0.0], [0.0, 0.0, 46.119]], "sites_fractional": [["Si", 0.9994, 0.5005, 0.5949], ["Si", 0.1659, 0.8347, 0.5946], ["Si", 0.0041, 0.0042, 0.5941], ["Si", 0.1692, 0.3355, 0.5939], ["Si", 0.3333, 0.667, 0.5947], ["Si", 0.3339, 0.1673, 0.5945], ["Si", 0.5012, 0.502, 0.5937], ["Si", 0.6671, 0.832, 0.5943], ["Si", 0.5028, 0.9979, 0.5938], ["Si", 0.6648, 0.3338, 0.5947], ["Si", 0.833, 0.6677, 0.5936], ["Si", 0.8364, 0.1676, 0.5945], ["C", 0.1661, 0.6671, 0.5813], ["C", 0.335, 0.0001, 0.581], ["C", 0.169, 0.1691, 0.5805], ["C", 0.3344, 0.5016, 0.5806], ["C", 0.5005, 0.8317, 0.5805], ["C", 0.5004, 0.3343, 0.5808], ["C", 0.6675, 0.6671, 0.5802], ["C", 0.8348, 0.0011, 0.5811], ["C", 0.6692, 0.1685, 0.5813], ["C", 0.8326, 0.5, 0.5812], ["C", 1.0, 0.835, 0.5807], ["C", 0.0012, 0.3345, 0.5811], ["Si", 0.1665, 0.6666, 0.54], ["Si", 0.3335, 0.9997, 0.5399], ["Si", 0.1672, 0.1671, 0.5397], ["Si", 0.3335, 0.5003, 0.5397], ["Si", 0.4997, 0.8326, 0.5397], ["Si", 0.5001, 0.3334, 0.5398], ["Si", 0.6667, 0.6667, 0.5395], ["Si", 0.8335, 0.0002, 0.5399], ["Si", 0.6673, 0.1672, 0.5399], ["Si", 0.8329, 0.4997, 0.5399], ["Si", 0.9999, 0.8337, 0.5397], ["Si", 0.0, 0.3334, 0.5399], ["C", 0.1667, 0.5, 0.5261], ["C", 0.3333, 0.8333, 0.5261], ["C", 0.1667, 1.0, 0.5261], ["C", 0.3333, 0.3333, 0.5261], ["C", 0.5, 0.6667, 0.5261], ["C", 0.5, 0.1667, 0.5261], ["C", 0.6667, 0.5, 0.5261], ["C", 0.8333, 0.8333, 0.5261], ["C", 0.6667, 1.0, 0.5261], ["C", 0.8333, 0.3333, 0.5261], ["C", 0.0, 0.6667, 0.5261], ["C", 0.0, 0.1667, 0.5261], ["Si", 0.1667, 0.5, 0.485], ["Si", 0.3333, 0.8333, 0.485], ["Si", 0.1667, 1.0, 0.485], ["Si", 0.3333, 0.3333, 0.485], ["Si", 0.5, 0.6667, 0.485], ["Si", 0.5, 0.1667, 0.485], ["Si", 0.6667, 0.5, 0.485], ["Si", 0.8333, 0.8333, 0.485], ["Si", 0.6667, 1.0, 0.485], ["Si", 0.8333, 0.3333, 0.485], ["Si", 0.0, 0.6667, 0.485], ["Si", 0.0, 0.1667, 0.485], ["C", 0.1667, 0.6667, 0.4713], ["C", 0.3333, 0.0, 0.4713], ["C", 0.1667, 0.1667, 0.4713], ["C", 0.3333, 0.5, 0.4713], ["C", 0.5, 0.8333, 0.4713], ["C", 0.5, 0.3333, 0.4713], ["C", 0.6667, 0.6667, 0.4713], ["C", 0.8333, 0.0, 0.4713], ["C", 0.6667, 0.1667, 0.4713], ["C", 0.8333, 0.5, 0.4713], ["C", 0.0, 0.8333, 0.4713], ["C", 0.0, 0.3333, 0.4713], ["Si", 0.1667, 0.6667, 0.4304], ["Si", 0.3333, 0.0, 0.4304], ["Si", 0.1667, 0.1667, 0.4304], ["Si", 0.3333, 0.5, 0.4304], ["Si", 0.5, 0.8333, 0.4304], ["Si", 0.5, 0.3333, 0.4304], ["Si", 0.6667, 0.6667, 0.4304], ["Si", 0.8333, 0.0, 0.4304], ["Si", 0.6667, 0.1667, 0.4304], ["Si", 0.8333, 0.5, 0.4304], ["Si", 0.0, 0.8333, 0.4304], ["Si", 0.0, 0.3333, 0.4304], ["C", 1.0, 0.5, 0.4169], ["C", 0.1667, 0.8333, 0.4169], ["C", 0.0, 0.0, 0.4169], ["C", 0.1667, 0.3333, 0.4169], ["C", 0.3333, 0.6667, 0.4169], ["C", 0.3333, 0.1667, 0.4169], ["C", 0.5, 0.5, 0.4169], ["C", 0.6667, 0.8333, 0.4169], ["C", 0.5, 1.0, 0.4169], ["C", 0.6667, 0.3333, 0.4169], ["C", 0.8333, 0.6667, 0.4169], ["C", 0.8333, 0.1667, 0.4169], ["Si", 1.0, 0.5, 0.3758], ["Si", 0.1667, 0.8333, 0.3758], ["Si", 0.0, 0.0, 0.3758], ["Si", 0.1667, 0.3333, 0.3758], ["Si", 0.3333, 0.6667, 0.3758], ["Si", 0.3333, 0.1667, 0.3758], ["Si", 0.5, 0.5, 0.3758], ["Si", 0.6667, 0.8333, 0.3758], ["Si", 0.5, 1.0, 0.3758], ["Si", 0.6667, 0.3333, 0.3758], ["Si", 0.8333, 0.6667, 0.3758], ["Si", 0.8333, 0.1667, 0.3758], ["C", 0.1667, 0.6667, 0.3621], ["C", 0.3333, 0.0, 0.3621], ["C", 0.1667, 0.1667, 0.3621], ["C", 0.3333, 0.5, 0.3621], ["C", 0.5, 0.8333, 0.3621], ["C", 0.5, 0.3333, 0.3621], ["C", 0.6667, 0.6667, 0.3621], ["C", 0.8333, 0.0, 0.3621], ["C", 0.6667, 0.1667, 0.3621], ["C", 0.8333, 0.5, 0.3621], ["C", 0.0, 0.8333, 0.3621], ["C", 0.0, 0.3333, 0.3621], ["H", 0.1667, 0.6667, 0.3389], ["H", 0.3333, 0.0, 0.3389], ["H", 0.1667, 0.1667, 0.3389], ["H", 0.3333, 0.5, 0.3389], ["H", 0.5, 0.8333, 0.3389], ["H", 0.5, 0.3333, 0.3389], ["H", 0.6667, 0.6667, 0.3389], ["H", 0.8333, 0.0, 0.3389], ["H", 0.6667, 0.1667, 0.3389], ["H", 0.8333, 0.5, 0.3389], ["H", 0.0, 0.8333, 0.3389], ["H", 0.0, 0.3333, 0.3389], ["Si", 0.9993, 0.5002, 0.9999], ["Si", 0.1625, 0.8295, 0.0005], ["Si", 0.9976, 0.9991, 0.0009], ["Si", 0.1648, 0.3331, 0.9995], ["Si", 0.3343, 0.6658, 0.9984], ["Si", 0.3335, 0.1655, 0.0014], ["Si", 0.5003, 0.5004, 0.0009], ["Si", 0.6653, 0.8327, 0.9994], ["Si", 0.4974, 0.9983, 0.9986], ["Si", 0.6629, 0.3286, 0.9997], ["Si", 0.8315, 0.6652, 0.9995], ["Si", 0.8323, 0.1654, 0.0002], ["C", 0.167, 0.6652, 0.0129], ["C", 0.3306, 0.9974, 0.0135], ["C", 0.1663, 0.1672, 0.0135], ["C", 0.3319, 0.499, 0.0133], ["C", 0.4982, 0.8324, 0.0127], ["C", 0.4995, 0.3328, 0.0136], ["C", 0.6663, 0.6664, 0.0136], ["C", 0.8316, 0.999, 0.0135], ["C", 0.6649, 0.164, 0.0134], ["C", 0.8312, 0.4972, 0.013], ["C", 0.9979, 0.8323, 0.0139], ["C", 0.9995, 0.3337, 0.0133], ["Si", 0.167, 0.6663, 0.0543], ["Si", 0.3328, 0.9992, 0.0545], ["Si", 0.1667, 0.167, 0.0546], ["Si", 0.3328, 0.4999, 0.0543], ["Si", 0.4994, 0.8331, 0.0539], ["Si", 0.5002, 0.3333, 0.0547], ["Si", 0.6667, 0.6667, 0.0544], ["Si", 0.8325, 0.9995, 0.0545], ["Si", 0.6663, 0.1659, 0.0543], ["Si", 0.8328, 0.4991, 0.0542], ["Si", 0.9994, 0.8331, 0.0546], ["Si", 0.0, 0.3336, 0.0544], ["C", 0.1667, 0.5, 0.0681], ["C", 0.3333, 0.8333, 0.0681], ["C", 0.1667, 1.0, 0.0681], ["C", 0.3333, 0.3333, 0.0681], ["C", 0.5, 0.6667, 0.0681], ["C", 0.5, 0.1667, 0.0681], ["C", 0.6667, 0.5, 0.0681], ["C", 0.8333, 0.8333, 0.0681], ["C", 0.6667, 1.0, 0.0681], ["C", 0.8333, 0.3333, 0.0681], ["C", 0.0, 0.6667, 0.0681], ["C", 0.0, 0.1667, 0.0681], ["Si", 0.1667, 0.5, 0.1092], ["Si", 0.3333, 0.8333, 0.1092], ["Si", 0.1667, 1.0, 0.1092], ["Si", 0.3333, 0.3333, 0.1092], ["Si", 0.5, 0.6667, 0.1092], ["Si", 0.5, 0.1667, 0.1092], ["Si", 0.6667, 0.5, 0.1092], ["Si", 0.8333, 0.8333, 0.1092], ["Si", 0.6667, 1.0, 0.1092], ["Si", 0.8333, 0.3333, 0.1092], ["Si", 0.0, 0.6667, 0.1092], ["Si", 0.0, 0.1667, 0.1092], ["C", 0.1667, 0.6667, 0.1229], ["C", 0.3333, 0.0, 0.1229], ["C", 0.1667, 0.1667, 0.1229], ["C", 0.3333, 0.5, 0.1229], ["C", 0.5, 0.8333, 0.1229], ["C", 0.5, 0.3333, 0.1229], ["C", 0.6667, 0.6667, 0.1229], ["C", 0.8333, 0.0, 0.1229], ["C", 0.6667, 0.1667, 0.1229], ["C", 0.8333, 0.5, 0.1229], ["C", 0.0, 0.8333, 0.1229], ["C", 0.0, 0.3333, 0.1229], ["Si", 0.1667, 0.6667, 0.1638], ["Si", 0.3333, 0.0, 0.1638], ["Si", 0.1667, 0.1667, 0.1638], ["Si", 0.3333, 0.5, 0.1638], ["Si", 0.5, 0.8333, 0.1638], ["Si", 0.5, 0.3333, 0.1638], ["Si", 0.6667, 0.6667, 0.1638], ["Si", 0.8333, 0.0, 0.1638], ["Si", 0.6667, 0.1667, 0.1638], ["Si", 0.8333, 0.5, 0.1638], ["Si", 0.0, 0.8333, 0.1638], ["Si", 0.0, 0.3333, 0.1638], ["C", 1.0, 0.5, 0.1773], ["C", 0.1667, 0.8333, 0.1773], ["C", 0.0, 0.0, 0.1773], ["C", 0.1667, 0.3333, 0.1773], ["C", 0.3333, 0.6667, 0.1773], ["C", 0.3333, 0.1667, 0.1773], ["C", 0.5, 0.5, 0.1773], ["C", 0.6667, 0.8333, 0.1773], ["C", 0.5, 1.0, 0.1773], ["C", 0.6667, 0.3333, 0.1773], ["C", 0.8333, 0.6667, 0.1773], ["C", 0.8333, 0.1667, 0.1773], ["Si", 1.0, 0.5, 0.2184], ["Si", 0.1667, 0.8333, 0.2184], ["Si", 0.0, 0.0, 0.2184], ["Si", 0.1667, 0.3333, 0.2184], ["Si", 0.3333, 0.6667, 0.2184], ["Si", 0.3333, 0.1667, 0.2184], ["Si", 0.5, 0.5, 0.2184], ["Si", 0.6667, 0.8333, 0.2184], ["Si", 0.5, 1.0, 0.2184], ["Si", 0.6667, 0.3333, 0.2184], ["Si", 0.8333, 0.6667, 0.2184], ["Si", 0.8333, 0.1667, 0.2184], ["C", 0.1667, 0.6667, 0.2321], ["C", 0.3333, 0.0, 0.2321], ["C", 0.1667, 0.1667, 0.2321], ["C", 0.3333, 0.5, 0.2321], ["C", 0.5, 0.8333, 0.2321], ["C", 0.5, 0.3333, 0.2321], ["C", 0.6667, 0.6667, 0.2321], ["C", 0.8333, 0.0, 0.2321], ["C", 0.6667, 0.1667, 0.2321], ["C", 0.8333, 0.5, 0.2321], ["C", 0.0, 0.8333, 0.2321], ["C", 0.0, 0.3333, 0.2321], ["H", 0.1667, 0.6667, 0.2553], ["H", 0.3333, 0.0, 0.2553], ["H", 0.1667, 0.1667, 0.2553], ["H", 0.3333, 0.5, 0.2553], ["H", 0.5, 0.8333, 0.2553], ["H", 0.5, 0.3333, 0.2553], ["H", 0.6667, 0.6667, 0.2553], ["H", 0.8333, 0.0, 0.2553], ["H", 0.6667, 0.1667, 0.2553], ["H", 0.8333, 0.5, 0.2553], ["H", 0.0, 0.8333, 0.2553], ["H", 0.0, 0.3333, 0.2553], ["Sc", 0.1717, 0.5178, 0.9338], ["Sc", 0.673, 0.3176, 0.7597], ["O", 0.6605, 0.8259, 0.9642], ["Sc", 0.7788, 0.8723, 0.7156], ["O", 0.2585, 0.592, 0.684], ["Sc", 0.8202, 0.3297, 0.9406], ["O", 0.9717, 0.3179, 0.6836], ["O", 0.5354, 0.4833, 0.8579], ["Sc", 0.3367, 0.4943, 0.6561], ["Sc", 0.1456, 0.4728, 0.8226], ["O", 0.4897, 0.4838, 0.6852], ["O", 0.9465, 0.83, 0.7306], ["O", 0.7766, 0.1268, 0.8137], ["O", 0.5035, 0.5078, 0.6293], ["O", 0.6937, 0.8217, 0.8522], ["O", 0.3721, 0.9284, 0.6806], ["Sc", 0.8334, 0.2019, 0.8831], ["O", 0.8439, 0.1702, 0.6315], ["O", 0.521, 0.7785, 0.8019], ["O", 0.2321, 0.2093, 0.8583], ["Hf", 0.8294, 0.8266, 0.8848], ["O", 0.2074, 0.6036, 0.7848], ["O", 0.8334, 0.4939, 0.9137], ["O", 0.3377, 0.4981, 0.9151], ["Sc", 0.534, 0.669, 0.9392], ["O", 0.0342, 0.7892, 0.7836], ["O", 0.1623, 0.3323, 0.9631], ["O", 0.867, 0.0328, 0.8969], ["O", 0.1647, 0.1638, 0.9178], ["O", 0.311, 0.0186, 0.9111], ["Sc", 0.3456, 0.4039, 0.8761], ["O", 0.0607, 0.7483, 0.681], ["Sc", 0.7211, 0.912, 0.8138], ["Sc", 0.3421, 0.3336, 0.9396], ["Hf", 0.5404, 0.0403, 0.7078], ["O", 0.0019, 0.5043, 0.9632], ["O", 0.6527, 0.3123, 0.964], ["O", 0.6718, 0.6731, 0.9076], ["O", 0.9292, 0.9943, 0.7974], ["O", 0.7873, 0.4651, 0.6841], ["Hf", 0.8385, 0.346, 0.6581], ["O", 0.8574, 0.6536, 0.8661], ["O", 0.1548, 0.8336, 0.63], ["O", 0.1181, 0.2939, 0.7983], ["O", 0.9729, 0.5632, 0.8207], ["Sc", 0.792, 0.3353, 0.8221], ["O", 0.4959, 0.4998, 0.9649], ["Hf", 0.3744, 0.31, 0.7101], ["O", 0.9004, 0.045, 0.7457], ["Sc", 0.233, 0.7459, 0.6609], ["O", 0.8378, 0.6634, 0.9646], ["O", 0.7347, 0.6917, 0.8071], ["O", 0.6165, 0.9069, 0.6997], ["O", 0.8285, 0.6688, 0.6296], ["Sc", 0.9247, 0.737, 0.8245], ["O", 0.5158, 0.9976, 0.6292], ["O", 0.2196, 0.1118, 0.7937], ["Sc", 0.0341, 0.1844, 0.6598], ["Sc", 0.4616, 0.1229, 0.6535], ["Sc", 0.9592, 0.5289, 0.8758], ["O", 0.3366, 0.1665, 0.9648], ["O", 0.8065, 0.5408, 0.7506], ["Sc", 0.1766, 0.0393, 0.8847], ["O", 0.8817, 0.994, 0.6778], ["O", 0.3272, 0.6605, 0.6304], ["O", 0.614, 0.1211, 0.7463], ["O", 0.0554, 0.5776, 0.7302], ["O", 0.9907, 0.3624, 0.8527], ["O", 0.9859, 0.4904, 0.6305], ["O", 0.2095, 0.1536, 0.7397], ["O", 0.6821, 0.1786, 0.9121], ["O", 0.4888, 0.004, 0.9637], ["Sc", 0.9638, 0.8359, 0.6553], ["O", 0.4551, 0.1924, 0.6958], ["Sc", 0.1003, 0.1154, 0.8252], ["O", 0.7513, 0.35, 0.8641], ["O", 0.6526, 0.3617, 0.799], ["Sc", 0.9758, 0.1405, 0.9357], ["Hf", 0.0202, 0.5922, 0.7736], ["O", 0.8448, 0.1747, 0.9646], ["Sc", 0.6521, 0.5764, 0.7706], ["O", 0.0102, 0.8632, 0.9114], ["Hf", 0.3021, 0.3077, 0.7731], ["Sc", 0.4989, 0.1375, 0.9334], ["Sc", 0.5298, 0.6235, 0.831], ["Sc", 0.4174, 0.6532, 0.7684], ["O", 0.6129, 0.7097, 0.7476], ["O", 0.3178, 0.5302, 0.8462], ["O", 0.3396, 0.167, 0.6298], ["Sc", 0.6607, 0.4639, 0.888], ["O", 0.015, 0.0142, 0.6297], ["O", 0.2784, 0.4372, 0.7423], ["O", 0.0193, 0.9285, 0.8508], ["O", 0.6596, 0.3312, 0.6315], ["O", 0.4453, 0.5048, 0.7918], ["Sc", 0.9074, 0.179, 0.7784], ["Hf", 0.9116, 0.641, 0.7105], ["Sc", 0.6921, 0.9773, 0.6573], ["O", 0.4956, 0.3612, 0.7496], ["O", 0.0052, 0.0102, 0.9652], ["Sc", 0.1654, 0.9918, 0.9434], ["O", 0.6657, 0.1533, 0.6751], ["O", 0.1122, 0.6255, 0.9069], ["Sc", 0.977, 0.6733, 0.936], ["O", 0.1473, 0.8213, 0.9647], ["O", 0.8933, 0.3628, 0.7768], ["O", 0.3359, 0.6544, 0.9625], ["O", 0.1728, 0.3389, 0.6297], ["O", 0.7891, 0.712, 0.6856], ["Hf", 0.0437, 0.9767, 0.7615], ["O", 0.4759, 0.3297, 0.9095], ["Sc", 0.6627, 0.536, 0.6596], ["O", 0.67, 0.8324, 0.6295], ["O", 0.21, 0.3045, 0.6859], ["O", 0.9791, 0.3195, 0.9144], ["Sc", 0.1375, 0.447, 0.7111]]}, "definitions": "The barrier for holes is the channel's valence edge less the insulator's, and that for electrons is the insulator's conduction edge less the channel's. By our own rule, the glass's valence edge passes over one filled level for every 20 anions, which in oxides usually puts it 0.2 to 0.7 eV under the highest, and with nitrogen can put it further. Its conduction edge passes over up to as many empty levels that are spread over fewer than ten atoms.", "run_times": ["r²SCAN and HSE06 on the channel's crystal (8 atoms): 8 s on 16 vCPUs (Intel Xeon).", "melt, quench and vibrations of the glass with PET-MAD, 6 runs (104 atoms): 899 to 1,171 s each on 4 vCPUs (Intel Xeon).", "r²SCAN relaxation of the glass in the DFT code, 6 runs (104 atoms): 169 to 584 s each on 16 vCPUs (AMD EPYC, Intel Xeon).", "levels of the glass in the DFT code, once with HSE06 and twice with dielectric-dependent PBE0, 6 runs (104 atoms): 291 to 599 s each on 16 vCPUs (AMD EPYC, Intel Xeon).", "melt and quench of the insulator on the channel with PET-MAD, 10 runs (284 atoms): 806 to 1,730 s each on 16 vCPUs (AMD EPYC, Intel Xeon).", "r²SCAN relaxation of the stack in the DFT code, 10 runs (380 atoms): 198 to 506 s each on 16 vCPUs (AMD EPYC, Intel Xeon)."]}